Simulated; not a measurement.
{"formula": "C13H16N4O3", "space_group": "P-1", "property": "band gap", "method": {"name": "HSE06, without phonons or spin–orbit coupling, but for the values that name the coupling", "program": "dft", "known_error": "In our tests on crystals of molecules or rare-gas atoms, HSE06's gap was 2 to 4.6 eV narrower than our G₀W₀'s and 3.8 narrower than one measured band gap, though 0.3 above one edge of absorption."}, "notes": ["Coordinates of k are in the reciprocal axes of the conventional cell."], "values": {"band_gap_eV": 4.77, "gap_type": "indirect", "valence_top_at": "zone-boundary point k = (0.5, 0.5, 0)", "conduction_bottom_at": "zone-boundary point k = (0, 0, 0.5)", "least_direct_gap_eV": 4.83, "least_direct_gap_at": "Γ", "band_gap_with_spin_orbit_eV": 4.77}, "structure": {"cell": {"a": 6.799, "b": 7.377, "c": 14.174, "alpha": 85.17, "beta": 84.68, "gamma": 64.65}, "sites": [["C", "2i", 0.0102, 0.2467, 0.3172], ["C", "2i", 0.0704, 0.1647, 0.1604], ["C", "2i", 0.1334, 0.3553, 0.3014], ["C", "2i", 0.1628, 0.4449, 0.3784], ["C", "2i", 0.1669, 0.6052, 0.177], ["C", "2i", 0.1955, 0.2715, 0.1365], ["C", "2i", 0.2433, 0.2479, 0.0394], ["C", "2i", 0.2488, 0.3814, 0.2067], ["C", "2i", 0.3395, 0.153, 0.6179], ["C", "2i", 0.3678, 0.3265, 0.9695], ["C", "2i", 0.4069, 0.9198, 0.751], ["C", "2i", 0.468, 0.795, 0.3883], ["C", "2i", 0.4991, 0.2979, 0.218], ["H", "2i", -0.0087, 0.6717, 0.1707], ["H", "2i", 0.1156, 0.6873, 0.5456], ["H", "2i", 0.1471, 0.0831, 0.9504], ["H", "2i", 0.1994, 0.8374, 0.6039], ["H", "2i", 0.2013, 0.6862, 0.2296], ["H", "2i", 0.2456, 0.6269, 0.1091], ["H", "2i", 0.2042, 0.2532, 0.6628], ["H", "2i", 0.2832, 0.1551, 0.5482], ["H", "2i", 0.2706, 0.4857, 0.9509], ["H", "2i", 0.3297, 0.9024, 0.4296], ["H", "2i", 0.4128, 0.244, 0.9048], ["H", "2i", 0.4159, 0.7941, 0.3178], ["H", "2i", 0.4191, 0.6861, 0.85], ["H", "2i", 0.4746, 0.6143, 0.7303], ["H", "2i", 0.4872, 0.3538, 0.5771], ["H", "2i", 0.5167, 0.3125, 0.9989], ["O", "2i", 0.0183, 0.8563, 0.7513], ["O", "2i", 0.3522, 0.0559, 0.8041], ["O", "2i", 0.4002, 0.9478, 0.6561], ["N", "2i", 0.0364, 0.081, 0.0886], ["N", "2i", 0.0915, 0.7775, 0.6005], ["N", "2i", 0.1464, 0.134, 0.015], ["N", "2i", 0.1941, 0.5214, 0.4402]], "relaxed_in": "r²SCAN+rVV10", "starting_structure": "a measured one from the Crystallography Open Database"}, "ground_state": {"method": "r²SCAN+rVV10", "program": "dft", "energy_above_hull_meV_per_atom": 218, "band_gap_eV": 3.92, "magnetic_order": "none"}, "notes_on_the_results": {"notes": ["Spin–orbit coupling doesn't change the gap in r²SCAN on this structure, and so is taken not to change HSE06's.", "The remaining notes are on the crystal's structure and ground state.", "Its volume ends 6% smaller than in the measured structure from which it began. The calculation leaves out thermal and zero-point expansion."]}, "run_times": {"this_property": ["HSE06 single point with band energies (72 atoms, 12 k-points, bands at 7 k-points): 48 s on 32 vCPUs (Intel Xeon).", "r²SCAN single point, 2 runs (72 atoms): 18 s (18 k-points) and 25 s (60 k-points) on 16 vCPUs (Intel Xeon).", "r²SCAN single point with band energies, 3 runs (72 atoms, 18 k-points): from 20 s (bands at 15 k-points) to 48 s (bands at 71 k-points) on 16 vCPUs (Intel Xeon), summing to 1.8 min.", "r²SCAN+SOC single point with band energies (72 atoms, 18 k-points, with a search for the band edges over many further k-points): 44 s on 16 vCPUs (Intel Xeon).", "Together these used 78 vCPU-minutes.", "Of these, the runs added for a study of the band edges with spin–orbit coupling (methods run: r²SCAN, r²SCAN+SOC) used 53 vCPU-minutes.", "A calculation may also rest on runs that weren't added for it."]}}